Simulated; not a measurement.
{"series": "Core levels of the products of the adsorption of water and the alcohols, ROH, on bare GaN(10-10)", "what_changes": "the group R", "about": "These values are gathered from the members' own records, and the series may have further members that aren't given here. A pair of members is compared in the methods that have both. The methods disagree on it if two put it in opposite orders, each by more than any stated margin, and it's otherwise too close to tell if one is within that margin. Signs are counted likewise. A percentage is null where the mean size is within the margin. Agreement between methods doesn't show that they're right.", "quantities": [{"quantity": "O 1s binding energy from the clean face's vacuum level, in eV", "methods_and_checks": ["Plane-wave PAW DFT in VASP 6.6.1, as the difference of total energies with and without a core hole, corrected on a surface for the hole's periodic images. Each functional takes the same structure, which r²SCAN+rVV10 in our DFT code relaxed, mostly from a learned potential's proposal. Each element's binding energies are tied to one measured line, so the functionals' agreement on their size shows little, and it's their changes between members that test them. The runs have a frozen core, and on our test molecules r²SCAN's 2p shifts of Al, Si, P and S were on average 6 to 7% larger than all-electron PySCF's, by up to 0.6 eV, and some metals' were off by as large a share or more. A small shift whose initial- and final-state parts nearly cancel can be off by a larger one. A member with unlike atoms of an element gives the sort that its note names. Unless the quantity names an element, that atom can be of another element from one member to the next, as the one that binds comes first. Outside metals each face has its own zero, its vacuum level, so a change of binding energy between faces includes that of their potentials, and spectra wouldn't show it as it stands. Members can differ in their site and coverage, and their own records have the known errors."], "members": [{"member": "H2O", "note": "1s of O in OH, bonded to H, and to Ga of the surface; its sort is unchecked against measurements", "r²SCAN": 535.53, "HSE06": 535.44, "PBEsol": 535.61}, {"member": "MeOH", "note": "1s of O in CH3O, bonded to C, and to Ga of the surface; its sort is unchecked against measurements", "r²SCAN": 535.36, "HSE06": 535.29, "PBEsol": 535.53}, {"member": "EtOH", "note": "1s of O in C2H5O, bonded to C, and to Ga of the surface; its sort is unchecked against measurements", "r²SCAN": 535.38, "HSE06": 535.29, "PBEsol": 535.54}, {"member": "iPrOH", "note": "1s of O in C3H7O, bonded to C, and to Ga of the surface; its sort is unchecked against measurements", "r²SCAN": 535.26, "HSE06": 535.17, "PBEsol": 535.43}], "agreement": {"margin": 0.1, "all methods": {"on_each_member's_sign": {"agree": 4, "disagree": 0}, "on_each_pair's_order": {"agree": 2, "disagree": 0, "too_close_to_tell": 4}}, "HSE06 against r²SCAN": {"on_each_member's_sign": {"agree": 4, "disagree": 0}, "on_each_pair's_order": {"agree": 4, "disagree": 0, "too_close_to_tell": 2}, "mean_difference": -0.085, "mean_absolute_difference_as_percent_of_the_mean_size": 0.0, "mean_absolute_difference_in_changes_between_members_as_percent_of_their_mean_size": 7.2}, "PBEsol against r²SCAN": {"on_each_member's_sign": {"agree": 4, "disagree": 0}, "on_each_pair's_order": {"agree": 2, "disagree": 0, "too_close_to_tell": 4}, "mean_difference": 0.145, "mean_absolute_difference_as_percent_of_the_mean_size": 0.0, "mean_absolute_difference_in_changes_between_members_as_percent_of_their_mean_size": 33.7}}}, {"quantity": "shift of the named atom's line from the free molecule's, in eV", "methods_and_checks": ["Plane-wave PAW DFT in VASP 6.6.1, as the difference of total energies with and without a core hole, corrected on a surface for the hole's periodic images. Each functional takes the same structure, which r²SCAN+rVV10 in our DFT code relaxed, mostly from a learned potential's proposal. Each element's binding energies are tied to one measured line, so the functionals' agreement on their size shows little, and it's their changes between members that test them. The runs have a frozen core, and on our test molecules r²SCAN's 2p shifts of Al, Si, P and S were on average 6 to 7% larger than all-electron PySCF's, by up to 0.6 eV, and some metals' were off by as large a share or more. A small shift whose initial- and final-state parts nearly cancel can be off by a larger one. A member with unlike atoms of an element gives the sort that its note names. Unless the quantity names an element, that atom can be of another element from one member to the next, as the one that binds comes first. Outside metals each face has its own zero, its vacuum level, so a change of binding energy between faces includes that of their potentials, and spectra wouldn't show it as it stands. Members can differ in their site and coverage, and their own records have the known errors."], "members": [{"member": "H2O", "note": "1s of O in OH, bonded to H, and to Ga of the surface; counted from free H2O's O bonded to 2 H; its sort is unchecked against measurements", "r²SCAN": -4.37, "HSE06": -4.46, "PBEsol": -4.29}, {"member": "MeOH", "note": "1s of O in CH3O, bonded to C, and to Ga of the surface; counted from free MeOH's O bonded to H and C; its sort is unchecked against measurements", "r²SCAN": -3.74, "HSE06": -3.81, "PBEsol": -3.65}, {"member": "EtOH", "note": "1s of O in C2H5O, bonded to C, and to Ga of the surface; counted from free EtOH's O bonded to H and C; its sort is unchecked against measurements", "r²SCAN": -3.39, "HSE06": -3.47, "PBEsol": -3.29}, {"member": "iPrOH", "note": "1s of O in C3H7O, bonded to C, and to Ga of the surface; counted from free iPrOH's O bonded to H and C; its sort is unchecked against measurements", "r²SCAN": -3.23, "HSE06": -3.32, "PBEsol": -3.13}], "agreement": {"margin": 0.1, "all methods": {"on_each_member's_sign": {"agree": 4, "disagree": 0}, "on_each_pair's_order": {"agree": 6, "disagree": 0}}, "HSE06 against r²SCAN": {"on_each_member's_sign": {"agree": 4, "disagree": 0}, "on_each_pair's_order": {"agree": 6, "disagree": 0}, "mean_difference": -0.0825, "mean_absolute_difference_as_percent_of_the_mean_size": 2.2, "mean_absolute_difference_in_changes_between_members_as_percent_of_their_mean_size": 1.9}, "PBEsol against r²SCAN": {"on_each_member's_sign": {"agree": 4, "disagree": 0}, "on_each_pair's_order": {"agree": 6, "disagree": 0}, "mean_difference": 0.0925, "mean_absolute_difference_as_percent_of_the_mean_size": 2.5, "mean_absolute_difference_in_changes_between_members_as_percent_of_their_mean_size": 1.9}}}, {"quantity": "shift from the substrate's own line, of a surface atom that the species has changed, in eV", "methods_and_checks": ["Plane-wave PAW DFT in VASP 6.6.1, as the difference of total energies with and without a core hole, corrected on a surface for the hole's periodic images. Each functional takes the same structure, which r²SCAN+rVV10 in our DFT code relaxed, mostly from a learned potential's proposal. Each element's binding energies are tied to one measured line, so the functionals' agreement on their size shows little, and it's their changes between members that test them. The runs have a frozen core, and on our test molecules r²SCAN's 2p shifts of Al, Si, P and S were on average 6 to 7% larger than all-electron PySCF's, by up to 0.6 eV, and some metals' were off by as large a share or more. A small shift whose initial- and final-state parts nearly cancel can be off by a larger one. A member with unlike atoms of an element gives the sort that its note names. Unless the quantity names an element, that atom can be of another element from one member to the next, as the one that binds comes first. Outside metals each face has its own zero, its vacuum level, so a change of binding energy between faces includes that of their potentials, and spectra wouldn't show it as it stands. Members can differ in their site and coverage, and their own records have the known errors."], "members": [{"member": "H2O", "note": "2p3/2 of surface Ga bonded to 3 N, and to O of the species; its sort is unchecked against measurements", "r²SCAN": 0.15, "HSE06": 0.19, "PBEsol": 0.14}, {"member": "MeOH", "note": "2p3/2 of surface Ga bonded to 3 N, and to O of the species; its sort is unchecked against measurements", "r²SCAN": 0.13, "HSE06": 0.18, "PBEsol": 0.11}, {"member": "EtOH", "note": "2p3/2 of surface Ga bonded to 3 N, and to O of the species; its sort is unchecked against measurements", "r²SCAN": 0.18, "HSE06": 0.21, "PBEsol": 0.16}, {"member": "iPrOH", "note": "2p3/2 of surface Ga bonded to 3 N, and to O of the species; its sort is unchecked against measurements", "r²SCAN": 0.15, "HSE06": 0.19, "PBEsol": 0.13}], "agreement": {"margin": 0.1, "all methods": {"on_each_member's_sign": {"agree": 4, "disagree": 0}, "on_each_pair's_order": {"agree": 0, "disagree": 0, "too_close_to_tell": 6}}, "HSE06 against r²SCAN": {"on_each_member's_sign": {"agree": 4, "disagree": 0}, "on_each_pair's_order": {"agree": 0, "disagree": 0, "too_close_to_tell": 6}, "mean_difference": 0.04, "mean_absolute_difference_as_percent_of_the_mean_size": 26.2, "mean_absolute_difference_in_changes_between_members_as_percent_of_their_mean_size": null}, "PBEsol against r²SCAN": {"on_each_member's_sign": {"agree": 4, "disagree": 0}, "on_each_pair's_order": {"agree": 0, "disagree": 0, "too_close_to_tell": 6}, "mean_difference": -0.0175, "mean_absolute_difference_as_percent_of_the_mean_size": 11.5, "mean_absolute_difference_in_changes_between_members_as_percent_of_their_mean_size": null}}}, {"quantity": "C 1s binding energy from the clean face's vacuum level, in eV", "methods_and_checks": ["Plane-wave PAW DFT in VASP 6.6.1, as the difference of total energies with and without a core hole, corrected on a surface for the hole's periodic images. Each functional takes the same structure, which r²SCAN+rVV10 in our DFT code relaxed, mostly from a learned potential's proposal. Each element's binding energies are tied to one measured line, so the functionals' agreement on their size shows little, and it's their changes between members that test them. The runs have a frozen core, and on our test molecules r²SCAN's 2p shifts of Al, Si, P and S were on average 6 to 7% larger than all-electron PySCF's, by up to 0.6 eV, and some metals' were off by as large a share or more. A small shift whose initial- and final-state parts nearly cancel can be off by a larger one. A member with unlike atoms of an element gives the sort that its note names. Unless the quantity names an element, that atom can be of another element from one member to the next, as the one that binds comes first. Outside metals each face has its own zero, its vacuum level, so a change of binding energy between faces includes that of their potentials, and spectra wouldn't show it as it stands. Members can differ in their site and coverage, and their own records have the known errors."], "members": [{"member": "MeOH", "note": "1s of C in CH3O, bonded to 3 H and O; its sort is unchecked against measurements", "r²SCAN": 290.25, "HSE06": 290.23, "PBEsol": 290.23}, {"member": "EtOH", "note": "1s of C in C2H5O, bonded to 2 H, O and C; its sort is unchecked against measurements", "r²SCAN": 290.54, "HSE06": 290.53, "PBEsol": 290.55}, {"member": "iPrOH", "note": "1s of C in C3H7O, bonded to H, O and 2 C; its sort is unchecked against measurements", "r²SCAN": 290.55, "HSE06": 290.55, "PBEsol": 290.61}], "agreement": {"margin": 0.1, "all methods": {"on_each_member's_sign": {"agree": 3, "disagree": 0}, "on_each_pair's_order": {"agree": 2, "disagree": 0, "too_close_to_tell": 1}}, "HSE06 against r²SCAN": {"on_each_member's_sign": {"agree": 3, "disagree": 0}, "on_each_pair's_order": {"agree": 2, "disagree": 0, "too_close_to_tell": 1}, "mean_difference": -0.01, "mean_absolute_difference_as_percent_of_the_mean_size": 0.0, "mean_absolute_difference_in_changes_between_members_as_percent_of_their_mean_size": 6.7}, "PBEsol against r²SCAN": {"on_each_member's_sign": {"agree": 3, "disagree": 0}, "on_each_pair's_order": {"agree": 2, "disagree": 0, "too_close_to_tell": 1}, "mean_difference": 0.0167, "mean_absolute_difference_as_percent_of_the_mean_size": 0.0, "mean_absolute_difference_in_changes_between_members_as_percent_of_their_mean_size": 26.7}}}]}